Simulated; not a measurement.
{"formula": "Y(SH)2I", "space_group": "P2_1/m", "property": "relaxed structure and formation energy", "method": {"name": "r²SCAN+rVV10", "program": "dft", "known_error": "On layered crystals in our tests, it missed measured formation enthalpies by 0.08 eV per atom and volumes by 1.9% on average. Its competing phases and elements may have used any of our builds. Put on one zero, their energies agreed within 0.13 meV per atom in nine of ten, but about one magnetic run in fifty ended in another state."}, "notes": ["A learned potential took the relaxation's first steps, and DFT finished it. No distortion of lower symmetry was looked for, except any that an order of spins or orbitals brings, so the crystal may be unstable against one.", "The values with spin–orbit coupling rest on a further run, with no atom moved. All the others leave it out.", "The hull is built from a list of measured and predicted phases of these elements, in the same method. Most of those were relaxed by a learned potential and then loosely by DFT, which in a few left the potential's cell as it was.", "In our tests the cohesive energies of 22 transition metals missed by 0.4 eV per atom on average, and a compound carries its elements' errors in proportion.", "The formation energy leaves out zero-point energy, which matters with so much hydrogen.", "A label such as H1 counts that element's sites, in the structure's order.", "Our list of phases has no other structure of this formula, so none was compared.", "The gap in r²SCAN+rVV10 is typically 20 to 30% too narrow, by our tests.", "With spin–orbit coupling a gap in r²SCAN+rVV10 is usually too narrow, so it needn't be nearer the real one than the gap without."], "structure": {"cell": {"a": 7.805, "b": 4.057, "c": 7.985, "beta": 102.16}, "sites": [["Y", "2e", 0.2259, 0.25, 0.3794], ["H", "2e", 0.1267, 0.25, 0.8211], ["H", "2e", 0.6633, 0.25, 0.257], ["S", "2e", 0.0381, 0.25, 0.6567], ["S", "2e", 0.6048, 0.25, 0.4041], ["I", "2e", 0.7181, 0.25, 0.9068]], "relaxed_in": "r²SCAN+rVV10", "before_relaxation": {"source": "a calculated one, made by putting other elements into a structure from the Materials Project or the Crystallography Open Database and relaxing it with the learned potential PET-OMat", "space_group": "P2_1/m", "cell": {"a": 7.952, "b": 4.083, "c": 8.328, "beta": 100.49}, "sites": [["Y", "2e", 0.2302, 0.25, 0.3855], ["H", "2e", 0.1137, 0.25, 0.8075], ["H", "2e", 0.6669, 0.25, 0.2674], ["S", "2e", 0.0322, 0.25, 0.6499], ["S", "2e", 0.607, 0.25, 0.4091], ["I", "2e", 0.7094, 0.25, 0.8871]]}}, "values": {"formation_energy_eV_per_atom": -1.141, "energy_above_hull_meV_per_atom": 0, "cohesive_energy_eV_per_atom": 3.91, "band_gap_eV": 2.5, "gap_is_direct": true, "least_direct_gap_eV": 2.5, "density_g_per_cm3": 3.79, "volume_Å3_per_atom": 20.6, "magnetic_order": "none", "formation_energy_with_spin_orbit_eV_per_atom": -1.136, "band_gap_with_spin_orbit_eV": 2.31, "least_direct_gap_with_spin_orbit_eV": 2.31, "dimensions_of_bonding": 2, "is_polar": false, "nearest_neighbours_Å": {"H–S": 1.35, "Y–S": 2.81, "H–I": 2.92}, "neighbours": {"Y": "6 S at 2.81 to 2.92 Å and 2 I at 3.15 Å", "H1": "1 S at 1.35 Å, facing 2 I at 3.03 Å (S–H···I 138°)", "H2": "1 S at 1.35 Å, facing 1 I at 2.92 Å (S–H···I 169°)", "S1": "1 H at 1.35 Å and 3 Y (2 at 2.86 and 1 at 2.90 Å)", "S2": "1 H at 1.35 Å and 3 Y (2 at 2.81 and 1 at 2.92 Å)", "I": "1 H at 2.92 Å (bonded to another atom) and 2 Y at 3.15 Å (Y–I–Y 80°)"}, "lowest_mixture_of_other_formulas": [{"formula": "H2S", "space_group": "Pbcm", "share_of_atoms": 0.5, "formation_energy_eV_per_atom": -0.175, "structure_is_from": "the Materials Project"}, {"formula": "YSI", "space_group": "Pmmn", "share_of_atoms": 0.5, "formation_energy_eV_per_atom": -2.079, "structure_is_by_analogy": true}], "energy_above_that_mixture_meV_per_atom": -13}, "notes_on_the_results": {"notes": ["Through its 6 S and 2 I, Y shares faces with 2 Y, and edges with 4 Y.", "The strongest bonds, judged by their lengths, form layers, and the shortest contact between those is H–I at 2.92 Å.", "The formation energy is relative to hcp Y (ferromagnetic in r²SCAN+rVV10, unlike the real metal; the moments lower that metal by about 40 meV per Y atom), H₂ molecules, orthorhombic S₈ and solid I₂.", "No moments survive from a start with parallel spins.", "The band gap is direct, at Γ."]}, "run_times": {"relaxation_and_ground_state": ["r²SCAN+rVV10 single point, 2 runs (12 atoms): 6 s (24 k-points) and 11 s (36 k-points, spin-polarised) on 4 vCPUs (AMD EPYC).", "r²SCAN+rVV10 relaxation, 2 runs (12 atoms): 8 s (150 k-points, 2 steps) and 10 s (36 k-points, 10 steps) on 16 vCPUs (AMD EPYC).", "r²SCAN+rVV10 single point with band energies (12 atoms, 36 k-points, bands at 102 k-points): 6 s on 16 vCPUs (AMD EPYC).", "r²SCAN+rVV10 single point with band energies, 2 runs (12 atoms, 36 k-points): 6 s (bands at 8 k-points) and 7 s (bands at 6 k-points) on 4 vCPUs (AMD EPYC).", "r²SCAN+rVV10+SOC single point with band energies, 2 runs (12 atoms, 24 k-points): 7 s (bands at 14 k-points) and 8 s (with a search for the band edges over many further k-points) on 16 vCPUs (AMD EPYC).", "Together these used 12 vCPU-minutes."]}}